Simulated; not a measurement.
{"formula": "Hg3Cd3Sb2Br6", "space_group": "P-3m1", "property": "Bader charges", "method": {"name": "r²SCAN+rVV10, with Bader's analysis of the density", "program": "our DFT code", "known_error": "In our tests on over 100 crystals, our DFT code's and VASP's mean charges of an element differed by 0.01 e in the median, and by about 0.3 e at most, in perchlorates, where our DFT code's match a calculation with all the electrons."}, "notes": ["Sites are numbered by element in the order of the structure's list, and are given only where an element's atoms differ by 0.05 e or more.", "A Bader charge is not an oxidation state: in a salt it's usually smaller, and in an alloy it also counts how the atoms share the space.", "Our own script averages the atoms' charges, and gives any maximum of the density on a bond between two like atoms of a non-metal or metalloid to those atoms.", "The values leave out spin–orbit coupling.", "The remaining notes are on the crystal's structure and ground state.", "The gap in r²SCAN+rVV10 is typically 20 to 30% too narrow, by our tests."], "values": {"mean_charges_e": {"Hg": 0.12, "Cd": 0.93, "Sb": 0.17, "Br": -0.58}, "charges_of_unlike_sites_e": {"Cd1": 1.1, "Cd2": 0.85}, "mean_basin_volumes_Å3": {"Hg": 29.5, "Cd": 21.2, "Sb": 32.4, "Br": 35.7}}, "structure": {"cell": {"a": 8.067, "c": 7.9}, "sites": [["Hg", "3e", 0.5, 0, 0], ["Cd", "1b", 0, 0, 0.5], ["Cd", "2d", "1/3", "2/3", 0.4835], ["Sb", "2d", "1/3", "2/3", 0.8338], ["Br", "6i", 0.1673, 0.8327, 0.3084]], "relaxed_in": "r²SCAN+rVV10", "starting_structure": "a calculated one, made by putting other elements into a structure from the Materials Project or the Crystallography Open Database and relaxing it with the learned potential PET-OMat"}, "ground_state": {"method": "r²SCAN+rVV10", "program": "our DFT code", "energy_above_hull_meV_per_atom": 47, "magnetic_order": "none"}, "notes_on_the_results": {"notes": ["The basins leave out 3% of the cell, where the density is under 0.001 electrons per bohr³."]}, "run_times": {"this_property": ["Our DFT code, r²SCAN+rVV10 single point with Bader charges (14 atoms, 5×5×5 k-mesh): 72 s on 4 vCPUs (Intel Xeon)."]}}